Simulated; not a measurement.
{"formula": "Y4ScTe5", "space_group": "I4/m", "property": "plasma frequency and Fermi velocity", "method": {"name": "r²SCAN+rVV10", "program": "The DFT code and BoltzTraP2 26.3.1", "known_error": "In our tests on 28 metals, its plasma frequencies missed the measured ones by 13% in the median and were mostly too high, most of all in the magnets Fe and FeSn, at 1.7 and 2.6 times the measured."}, "notes": ["BoltzTraP2 interpolated the bands from 6132 irreducible k-points. The sums over the Fermi surface are at 300 K, without spin–orbit coupling. The plasma frequency is Drude's, unscreened. All electrons are taken to have one mean free path λ, which isn't calculated. Correlations that make electrons heavier are left out."], "structure": {"cell": {"a": 9.627, "c": 6.081}, "sites": [["Y", "8h", 0.1904, 0.4078, 0], ["Sc", "2a", 0, 0, 0], ["Te", "2b", 0, 0, 0.5], ["Te", "8h", 0.103, 0.7126, 0]], "relaxed_in": "r²SCAN+rVV10", "starting_structure": "a calculated one from the Alexandria database"}, "values": {"plasma_frequency_eV": 4.58, "rms_fermi_velocity_1e5_m_per_s": 6.02, "resistivity_times_mean_free_path_1e-16_ohm_m2": 14.9, "lowest_plasma_frequency_eV": 4.32, "highest_plasma_frequency_eV": 5.07, "resistivity_times_mean_free_path_along_best_axis_1e-16_ohm_m2": 12.8, "resistivity_times_mean_free_path_along_worst_axis_1e-16_ohm_m2": 16.2}, "ground_state": {"method": "r²SCAN+rVV10", "program": "dft", "energy_above_hull_meV_per_atom": 48, "magnetic_order": "none"}, "notes_on_the_results": {"notes": ["The plasma frequency is 4.32 eV in the ab plane and 5.07 along c, with a root mean square of 4.58. On their own k-mesh, these sums have 0.62 states per eV and atom at the Fermi level.", "The resistivity times λ is 16.2 × 10⁻¹⁶ Ω m² in the ab plane and 12.8 along c, with a harmonic mean of 14.9."]}, "run_times": {"this_property": ["r²SCAN+rVV10 single point with band energies, 15 runs (10 atoms, 160 k-points): from 13 s (bands at 320 k-points) to 91 s (bands at 1,065 k-points) on 16 vCPUs, summing to 8.7 min.", "BoltzTraP2, band interpolation and Boltzmann transport, 5 runs (10 atoms, 9 bands): from 4 s (42 irreducible k-points) to 27 s (2,130 irreducible k-points) on 4 vCPUs (Intel Xeon), summing to 49 s.", "BoltzTraP2, band interpolation and Boltzmann transport (10 atoms, 9 bands, 6,132 irreducible k-points): 2.5 min on 32 vCPUs (AMD EPYC).", "Together these used 3.7 vCPU-hours."]}}